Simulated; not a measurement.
{"formula": "Zr2NiP", "space_group": "P2_1/m", "property": "plasma frequency and Fermi velocity", "method": {"name": "r²SCAN", "program": "The DFT code and BoltzTraP2 26.3.1", "known_error": "In our tests on 28 metals, its plasma frequencies missed the measured ones by 13% in the median and were mostly too high, most of all in the magnets Fe and FeSn, at 1.7 and 2.6 times the measured."}, "notes": ["BoltzTraP2 interpolated the bands from 445 irreducible k-points. The sums over the Fermi surface are at 300 K, without spin–orbit coupling. The plasma frequency is Drude's, unscreened. All electrons are taken to have one mean free path λ, which isn't calculated. Correlations that make electrons heavier are left out."], "structure": {"cell": {"a": 5.245, "b": 3.631, "c": 7.468, "beta": 110.12}, "sites": [["Zr", "2e", 0.2153, 0.25, 0.4245], ["Zr", "2e", 0.7203, 0.25, 0.9308], ["Ni", "2e", 0.1487, 0.25, 0.7912], ["P", "2e", 0.6434, 0.25, 0.2889]], "relaxed_in": "r²SCAN", "starting_structure": "a calculated one from the Materials Project"}, "values": {"plasma_frequency_eV": 3.05, "rms_fermi_velocity_1e5_m_per_s": 3.22, "resistivity_times_mean_free_path_1e-16_ohm_m2": 18.5, "lowest_plasma_frequency_eV": 1.94, "highest_plasma_frequency_eV": 4.18, "resistivity_times_mean_free_path_along_best_axis_1e-16_ohm_m2": 10.8, "resistivity_times_mean_free_path_along_worst_axis_1e-16_ohm_m2": 38.4}, "ground_state": {"method": "r²SCAN", "program": "dft", "energy_above_hull_meV_per_atom": 0, "magnetic_order": "none"}, "notes_on_the_results": {"notes": ["The plasma frequency is 4.18 eV along b, 2.59 normal to the bc plane and 1.94 along c, with a root mean square of 3.05.", "The resistivity times λ is 10.8 × 10⁻¹⁶ Ω m² along b, 22.7 at 4° from the normal to the bc plane and 38.4 at 4° from c, with a harmonic mean of 18.5."]}, "run_times": {"this_property": ["r²SCAN single point with band energies, 3 runs (8 atoms, 324 k-points): from 6 s (bands at 162 k-points) to 22 s (bands at 320 k-points) on 16 vCPUs (AMD EPYC), summing to 40 s.", "BoltzTraP2, band interpolation and Boltzmann transport, 2 runs (8 atoms, 6 bands): 2 s (162 irreducible k-points) and 2 s (445 irreducible k-points) on 4 vCPUs (AMD EPYC).", "Together these used 11 vCPU-minutes."]}}